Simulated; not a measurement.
{"step": "COH* → CO* + H*", "face": "Rh(211)", "about": "Part of a network of reactions for the thermal atomic layer deposition of Rh on itself. The slab was cut from the crystal at rev-vdW-DF2's lattice (a = 3.811 Å), and is 8.4 Å thick, with its lowest 50% of atoms held. It has (111) terraces three atoms wide, between (100) steps. In rev-vdW-DF2's tests of this slab with Cl, CO and an adatom, a finer k-mesh than the energies' moved an energy of adsorption by up to 0.02 eV (1.3%), a wider cell (where the site was the same) by 0.006 eV (0.4%), and more held layers by 0.03 eV (1.7%), where the percentages are of those energies' mean size. The clean slab has no moment in rev-vdW-DF2, but r²SCAN+rVV10 has a magnetic state that is 2 meV an atom lower, which isn't used.", "method": "Plane-wave PAW DFT in our DFT code. rev-vdW-DF2 made the structures and vibrations, from starts that learned potentials proposed, and r²SCAN+rVV10, optB88-vdW and RPBE are single points on those structures. optB88-vdW is close kin to rev-vdW-DF2, so their agreement shows little, and RPBE has no dispersion, so it binds large fragments too weakly. A star marks what is adsorbed. Each fragment is alone in its cell on a clean face, where a film that grows is crowded and rough. Energies are electronic, with no zero-point energy unless they say so. The slab is Rh72, with its lowest 36 atoms held, in a cell of 1.07 nm² by 25 Å, with a dipole correction. Its k-mesh is 2×2 shifted for structures and 3×3 for energies, which are extrapolated from a Gaussian smearing of 0.2 eV. Each energy had a search for lower electronic states. rev-vdW-DF2's also tested for a magnet, and the other methods have spin only where it found one. Wavenumbers are with the slab held still, so by the reduced mass the stretch of a bond to one of its atoms is too low, by up to about half where that atom is much the lighter. Reactants and products are each at their lowest found, and apart, from runs that aren't among those timed here. Atoms count as bonded within 1.22 times the sum of their covalent radii plus 0.1 Å, and hollows of different stacking aren't told apart.", "search": "The learned potential PET-MAD began 18 scans and 40 guesses with the bonds half made, and refined the lowest, which it also tried at 24 other places. Another learned potential climbed from 32 copies of the lowest tops. DFT tried 3 of the lowest paths, and a lower one may exist. Moves between sites and conformers are taken to be faster than the step. One calculator jumped between all these structures, which is the likely cause of any warning on its trajectory's energy.", "known_errors": ["Against 15 barriers of small molecules on Ru, Rh, Ir and NiAl, derived from measurements (three are those of functionals that match molecular beams, one of them RPBE), the mean absolute error was 0.41 eV (46% of the mean size) in rev-vdW-DF2, 0.50 (55%) in r²SCAN+rVV10, 0.35 (39%) in optB88-vdW and 0.16 (18%) in RPBE. On average rev-vdW-DF2 put the 7 from the gas 0.56 eV (77%) too low, the 5 splittings on the surface 0.29 eV (31%) too low and the 3 recombinations 0.28 eV (22%) too high. In rev-vdW-DF2, 29 differences between them of over 0.2 eV (0.87 on average) were 58% off, and 86% had the right sign. So rev-vdW-DF2 missed our pass mark (0.2 eV and 25%, with differences under 50% off and 85% right in sign). RPBE met it. Trends between faces are barely tested. No measured case had a halogen, a precursor or a large ligand, or was on Mo or a silicide.", "A random 162 steps were searched again on PET-MAD alone, about three times as hard and from another seed. In rev-vdW-DF2 its top was over 0.1 eV lower (about 14% of a typical barrier) in 24, and that much higher in 11. Only 10 of the lower ones were converged saddles that lead to the products, and those were at most 0.5 eV lower.", "As a test of the program alone, VASP made r²SCAN+rVV10 single points on the same structures for 1099 steps of smaller fragments without spin. Its barriers differed from our DFT code's by a mean 0.004 eV (0.6% of their mean size), and by at most 0.03."], "outcome": "The top is a saddle that was converged on DFT's forces, with a negative curvature along its mode. DFT relaxations from its two sides gave the structures before and after it. Those could stop at 0.05 eV/Å, so either may be a shelf and no true minimum.", "top_above_the_reactants_eV": {"rev-vdW-DF2": 0.3, "r²SCAN+rVV10": 0.35, "optB88-vdW": 0.3, "RPBE": 0.45, "range": "0.15 eV, 43% of their mean size (0.05 eV without RPBE)"}, "reaction_energy_eV": {"rev-vdW-DF2": -0.88, "r²SCAN+rVV10": -0.94, "optB88-vdW": -0.95, "RPBE": -0.97, "range": "0.09 eV, 10% of their mean size (0.07 eV without RPBE)", "signs": "agree"}, "rates": {"about": "By transition-state theory, at kT/h over the highest in free energy of the top and the two sides, with no tunnelling, diffusion or count of equivalent paths. Where two fragments meet, a constant is per site, and is to be multiplied by both coverages. The adsorbate's atoms vibrate harmonically on a rigid slab, with imaginary modes and those under 50 cm⁻¹ raised to that, which understates the entropy of what is loosely bound.", "°C": [200, 300, 400], "forward": {"rev-vdW-DF2_zero_point_change_to_the_top_eV": -0.17, "rev-vdW-DF2_prefactor_over_the_top_at_300_°C_per_s": "1.7e+12", "log10_rate_constant_per_s": {"rev-vdW-DF2": [10.9, 11.1, 11.3], "r²SCAN+rVV10": [10.3, 10.7, 11.0], "optB88-vdW": [10.8, 11.1, 11.3], "RPBE": [9.3, 9.8, 10.2], "range": [1.6, 1.3, 1.1], "range_without_RPBE": [0.6, 0.4, 0.3]}}, "backward": {"rev-vdW-DF2_zero_point_change_to_the_top_eV": -0.06, "rev-vdW-DF2_prefactor_over_the_top_at_300_°C_per_s": "1.3e+12", "log10_rate_constant_per_s": {"rev-vdW-DF2": [0.1, 2.2, 3.7], "r²SCAN+rVV10": [-1.1, 1.2, 2.9], "optB88-vdW": [-0.6, 1.6, 3.2], "RPBE": [-2.4, 0.2, 1.9], "range": [2.5, 2.0, 1.8], "range_without_RPBE": [1.2, 1.0, 0.8]}}}, "in_rev-vdW-DF2": {"apart": {"COH*": "C to 3 Rh", "CO*": "C to 2 Rh", "H*": "H to 2 Rh"}, "along_the_path": {"before": {"eV_against_the_top_on_the_structures_mesh": -0.29, "parting_O2–H3_Å": 0.99, "bonded": "C to 3 Rh"}, "top": {"eV_against_the_top_on_the_structures_mesh": 0.0, "parting_O2–H3_Å": 1.3, "bonded": "C to 3 Rh; H to 1 Rh"}, "after": {"eV_against_the_top_on_the_structures_mesh": -0.63, "parting_O2–H3_Å": 2.76, "bonded": "C to 3 Rh; H to 1 Rh"}}, "at_the_top": {"bonds_to_the_slab_Å": {"C1–Rh(s)": [2.01, 2.03, 2.03], "H3–Rh(s)": [1.8]}, "own_bonds_Å": {"C1–O2": 1.26}, "bader_charge_e": -0.23, "bader_charges_e": {"C1": 0.51, "O2": -1.03, "H3": 0.28}, "work_function_eV": {"clean": 5.15, "with_it": 5.31}, "d_band_centre_of_the_bonded_atoms_when_clean_eV": -1.8, "largest_move_of_a_slab_atom_Å": 0.11, "wavenumbers_cm-1": "1307i 158 288 380 399 464 535 1050 1457", "structure_Å": "C1 0.00 0.00 0.32; O2 -0.37 -0.46 1.44; H3 -1.17 -1.44 1.14; Rh(s) -0.67 -0.82 -1.38; Rh(s) 1.80 0.04 -0.61; Rh(s) -0.32 1.78 -0.61; Rh(s) -2.07 -2.53 0.02"}}, "run_times": ["a search for a fragment's poses with the learned potential PET-MAD (75 atoms): 300 s on 16 vCPUs (Intel Xeon).", "a search for a step's saddles with the learned potential PET-MAD (75 atoms): 464 s on 16 vCPUs (AMD EPYC).", "rev-vdW-DF2 search for a saddle and its ends in our DFT code, with the learned potential PET-MAD choosing the steps (75 atoms): 1,138 s on 16 vCPUs (Intel Xeon).", "rev-vdW-DF2 relaxation of a slab in our DFT code (72 atoms): 34 s on 16 vCPUs (AMD EPYC).", "rev-vdW-DF2 single point on a slab in our DFT code, with a search for lower electronic states, 3 runs (72 to 75 atoms): 25 to 793 s each on 16 vCPUs (AMD EPYC, Intel Xeon).", "r²SCAN+rVV10 single point on a slab in our DFT code, with a search for lower electronic states, 2 runs (72 to 75 atoms): 122 to 165 s each on 16 vCPUs (AMD EPYC).", "optB88-vdW single point on a slab in our DFT code, with a search for lower electronic states, 2 runs (72 to 75 atoms): 38 to 106 s each on 16 vCPUs (AMD EPYC, Intel Xeon).", "RPBE single point on a slab in our DFT code, with a search for lower electronic states, 2 runs (72 to 75 atoms): 29 to 96 s each on 16 vCPUs (AMD EPYC, Intel Xeon).", "searches for saddles and their ends with a learned potential, and not DFT (75 atoms): 17 s on one shared H100.", "rev-vdW-DF2 force constants of an adsorbate by finite differences in our DFT code (75 atoms): 292 s on 16 vCPUs (AMD EPYC)."]}